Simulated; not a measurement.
{"formula": "CdCr2S4", "space_group": "Fd-3m", "property": "a calculation that gave no result", "of": "the paramagnet's gap, local moment and mass enhancement, from its frontier d bands alone", "method": {"name": "DMFT on the frontier bands, starting from the crystal as relaxed in r²SCAN", "program": "Quantum ESPRESSO 7.5", "settings": {"bands": "r2scan", "kelvin": 600}, "in_general": "Dynamical mean-field theory, by quantum Monte Carlo without magnetic order, on only the r²SCAN d bands at the Fermi level, which must stand apart. U and J come from the constrained RPA, raised by 15% (PBEsol's by 30%) where only some d orbitals count. Only density–density terms are kept. Correlations between atoms, spin–orbit coupling and other bands, which may narrow a gap, are left out. Quantum ESPRESSO gives the bands, our DFT code U and J, w2dynamics the impurity's solution, and TRIQS the lattice sums. Our own scripts choose the bands, run the loop, fit the self-energy, and derive gaps, masses and γ."}, "notes": ["Its times may leave out other runs that it had begun."], "structure": {"origin_choice": 2, "cell": {"a": 10.284}, "sites": [["Cd", "8a", 0.125, 0.125, 0.125], ["Cr", "16d", 0.5, 0.5, 0.5], ["S", "32e", 0.2652, 0.2652, 0.2652]], "relaxed_in": "r²SCAN", "starting_structure": "a measured one from the Crystallography Open Database"}, "notes_on_the_results": {"notes": ["In r²SCAN without spin, other bands cross Cr's d bands or pass the Fermi level beside them, so neither some of its d orbitals nor all five can be treated alone. Its states at the Fermi level are mostly of three d orbitals. Bands from beneath, with little of Cr's d character, cross or mix with their bands in 1% of the zone, about 0.9 eV below the Fermi level."]}, "run_times": {"this_calculation": ["Quantum ESPRESSO, r²SCAN ground state and orbital-projected bands (14 atoms): 5.2 min on 16 vCPUs (AMD EPYC)."]}}